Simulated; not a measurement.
{"formula": "Y3InC3", "space_group": "Pmma", "property": "optical response and colour of a metal", "method": {"name": "r²SCAN", "program": "dft", "known_error": "In our tests on 21 metals, its reflectance near 633 nm missed the measured one by 4 percentage points in the median, but by 19 to 28 in copper, TiN and AuAl₂, and in an earlier test by 38 in VN."}, "notes": ["The spectrum is that of independent particles, without local fields or spin–orbit coupling. The free electrons' damping isn't calculated, but taken as 0.1 eV. The transitions between bands are smeared by 0.1 eV, and their lifetimes, which would smooth peaks and dips, are left out.", "A reflectance is a flat surface's at normal incidence, and the colour is that of its mirror reflection in daylight. They and ε are means over polarisations. The film is free-standing and has that mean ε, and the sunlight is AM1.5G. The sphere is far smaller than the wavelength, and a value for a range is a mean over photon energy.", "The lowest plasmon is taken as the first energy at which ε₁ rises through zero with an ε₂ under 2, or under 5 if that zero is sharp. The strongest peak of energy loss can lie far higher. Over 8 eV ε₁ often grazes zero, so the plasmon can be many eV wide, and another zero could have counted. Its energy hasn't been tested against measurement."], "values": {"unscreened_plasma_energy_of_free_electrons_eV": 3.43, "least_unscreened_plasma_energy_over_polarisations_eV": 2.25, "polarisation_of_plasmon_and_onset": "along b", "lowest_plasmon_eV": 14.28, "interband_onset_eV": null, "reflectance_percent": {"450 nm": 39, "550 nm": 37, "633 nm": 39, "650 nm": 40}, "permittivity_at_633_nm": {"ε1": 2.9, "ε2": 9.7}, "interband_ε2": {"0.5 eV": 22, "0.75 eV": 24, "1 eV": 16, "1.25 eV": 14, "1.5 eV": 11, "2 eV": 9.4, "3 eV": 9.7, "5 eV": 7.2}, "colour_CIELAB": {"L*": 67, "a*": 3, "b*": -2, "C*": 4}, "sunlight_absorbed_by_an_opaque_piece_percent": 55, "daylight_through_a_10_nm_film_percent": 42, "width_of_hyperbolic_range_eV": 0.0, "absorption_of_a_small_sphere_in_water_um2_per_um3": {"400 to 700 nm": 19, "700 to 1350 nm": 9.7}, "mean_interband_ε2_from_800_to_2500_nm": 18}, "structure": {"cell": {"a": 7.11, "b": 3.585, "c": 10.278}, "sites": [["Y", "2e", 0.25, 0, 0.0399], ["Y", "4j", 0.0138, 0.5, 0.2915], ["In", "2e", 0.25, 0, 0.5049], ["C", "2e", 0.25, 0, 0.2806], ["C", "4j", 0.0074, 0.5, 0.9362]], "relaxed_in": "r²SCAN", "starting_structure": "a guess, made by putting other elements into another crystal's structure, and relaxing or resizing it with learned potentials"}, "ground_state": {"method": "r²SCAN", "program": "dft", "energy_above_hull_meV_per_atom": 21, "magnetic_order": "none"}, "notes_on_the_results": {"notes": ["The free electrons' plasma energy is 3.43 eV (3.8 along a, 4.0 along b and 2.2 along c). The plasmon is given for light polarised along b, where the crystal conducts best. That polarisation's ε₁ first rises through zero at 2.10 eV, but with an ε₂ of 8.3 that is too damped to count as a plasmon. The lowest zero that is sharp, or has little loss, is the plasmon at 14.28 eV.", "For light polarised along b, the ε₂ of the transitions between bands is already over 1 at 0.3 eV, the lowest energy that is looked at, so no onset is given. A clear window, in which it stays under 1 just above the plasmon, is looked for only where the plasmon lies under 5 eV.", "At 633 nm, by axis, ε is 1.1 + 8.7i along a, −0.69 + 9.4i along b and 8.3 + 11i along c. Depending on the polarisation, it reflects 37% along a, 43% along b and 38% along c, a contrast of 5 points by the unrounded values.", "The absorption of a small sphere of it in water has no strong, clear peak between 0.5 and 5 eV, but rises to 60 μm² per μm³ by 5 eV. The sphere's plasmon needs ε₁ near −3.5 and a small ε₂.", "From 5.76 eV to 7.57 eV, ε₁ is negative for one polarisation and positive for another, and that is the widest of several such stretches. But to count as hyperbolic it has to be larger in size than ε₂ in both, and no such range is 0.05 eV wide. Within that stretch it comes nearest at 7.32 eV, where ε is 0.85 + 3.8i along a, 0.16 + 4.0i along b and −2.5 + 3.1i along c."]}, "run_times": {"this_property": ["r²SCAN single point with independent-particle optics (14 atoms, 240 k-points, 120-point k-mesh for the optics, 167 bands, k·p interpolation between the k-points): 1.9 min on 4 vCPUs (AMD EPYC)."]}}